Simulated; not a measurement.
{"material": "amorphous SiO₂/largely crystalline HfO₂ with an oxide layer of Mg, at 3.6×10¹⁴ cations/cm²", "family": "thinner and thicker dipole layers between amorphous silica and largely crystalline hafnia", "design": {"dopant": "Mg", "codopant": null, "share": 50, "cations": 4}, "added_cations_1e14_per_cm2": {"Mg": 3.63}, "method": "Learned potentials made this structure. NEP89 quenched the two films, and PET-MAD relaxed them, and then, with every mass set to 25 u, melted the middle of the stack at 5000 K, held it at 3200 K for 4.5 ps, cooled it to 1400 K in 9 ps and then to 100 K, and relaxed it. r²SCAN at 500 eV (PAW, Γ point, dipole correction) then relaxed it for up to 12 steps, towards 0.12 eV/Å. Atoms tagged 0 stayed where the potentials put them, and those tagged 2 moved as one body. The undoped stacks' and crystalline oxides' values were calculated beforehand in the DFT code, with the same PAW files. A threshold shift is the vacuum step of a blank, which is the same stack with a layer of HfO₂, less this stack's. The blank's layer has as many cations as this one. What HSE06 adds to the blank is taken from a blank with eight. No cell was tested for whether bonds still join the silica to the hafnia.", "check_against_measurements": "At this dose the method failed its check. With La, Al and Y, mean shifts from the blank were 0.165 V off, where predicting no shift gives 0.166, though the three came out in the measured order. From the stack with no layer, which wasn't the check's zero, they were 0.05 V off. The measured values were interpolated or scaled from other doses, and the other elements and quantities are unchecked at this one. Measured with Mg alone, in other stacks: −0.2 V (Ritzenthaler et al., ICICDT 2015) and −0.5 V (Sato et al., VLSI Symposium 2008), both at unknown doses.", "limits": "There is no silicon channel, gate metal or fixed charge, and the layer was put at the interface by hand. The potentials have no explicit long-range electrostatics. PET-MAD's energies favour large dipoles more than r²SCAN's do, so it probably exaggerates differences between layers. The slab's free faces can set its gap. The melt's height is fixed by an assumed volume for each oxide, which the added thickness mostly repeats.", "note": "This is one small glass. Its step scatters from glass to glass by 0.6 to 1.2 V, depending on the layer, so only the mean of many is a prediction. A state's shares are as the DFT code divides it among the atoms, and another division would give other shares.", "zero_of_the_shifts": "The blank only adds HfO₂ to HfO₂, which should shift nothing, yet its vacuum step lies 0.21 ± 0.05 V from that of the stack with no layer, for an unknown cause. So the zero of these shifts is unsure by about that much, and those from the blank were mostly more negative than the measured ones.", "threshold_shift_of_all_cells_V": {"mean": -0.235, "standard_error": 0.078, "cells": 127, "mean_from_the_stack_with_no_layer": -0.021}, "r2SCAN": {"vacuum_step_hafnia_less_silica_eV": -0.65, "slab_gap_eV": 4.08, "highest_filled_state_shares": {"O": 0.95, "Si": 0.0, "Hf": 0.05, "Mg": 0.0}, "lowest_empty_state_shares": {"O": 0.56, "Si": 0.06, "Hf": 0.3, "Mg": 0.07}, "threshold_shift_V": -0.797, "largest_force_left_eV_per_angstrom": 0.1, "dopants": {"Mg": {"effective_coordination_number": 4.26, "oxygen_bond_angstrom": 2.033, "share_of_its_oxygens_on_Si": 0.47, "share_of_its_oxygens_on_Hf": 0.65}}, "Si_O_Si_bridges": 45, "oxygens_on_one_Si": 6, "O_O_bonds": 0}, "structure_from_the_learned_potentials": {"cell_angstrom": [10.5, 10.5, 27.0], "elements": "O Si O O O O Si O O O Si O O Si O O Si Si Si O O Si O O O Si Si O Si O O O Si O O Si Si O O Si O Si O Si O O O O Si Si O O Si O O Si O O Si O O O O O O O Si O O O Si O O O Hf O O O O O Hf O O Hf O O Hf O O O Hf O O O Hf O O O Hf O Hf O O O O O O O O O O O Hf O O Hf Hf Hf O O Hf O O Hf Hf Hf Hf Hf Hf Hf O O O Hf Hf Hf O O O O O O Hf O O O O Mg Mg Mg O Mg", "tags": "01001000101100110111010010110011010010011000100000010010000101110110111111221222111211221221211221211122211212222211212222212122211111112111121211111111", "positions_angstrom": [[7.891, 5.193, 6.283], [9.294, 1.876, 10.374], [6.822, 0.282, 8.012], [1.609, 0.13, 7.963], [1.88, 1.423, 10.23], [0.536, 1.276, 5.841], [8.693, 3.921, 6.947], [8.406, 7.182, 7.984], [3.446, 8.93, 11.892], [0.491, 7.145, 7.876], [8.799, 4.719, 10.048], [7.788, 1.756, 9.834], [2.058, 3.404, 5.333], [9.74, 7.282, 8.922], [9.663, 6.118, 10.083], [7.026, 8.881, 9.894], [4.563, 2.6, 8.221], [2.195, 7.993, 11.359], [5.103, 4.199, 13.65], [7.287, 4.992, 10.551], [5.439, 8.671, 7.716], [9.898, 9.429, 11.111], [3.94, 5.146, 5.194], [1.858, 6.798, 5.603], [2.621, 5.073, 9.72], [4.308, 0.776, 5.892], [5.944, 5.787, 11.037], [0.866, 9.012, 11.551], [6.03, 9.64, 8.866], [7.02, 7.79, 5.81], [5.929, 9.757, 12.069], [3.966, 0.967, 11.851], [7.302, 1.797, 8.278], [9.704, 8.75, 9.66], [4.41, 7.724, 5.448], [0.564, 7.515, 6.28], [6.98, 8.618, 11.484], [9.622, 7.086, 5.652], [4.414, 2.258, 5.144], [3.128, 2.122, 11.006], [9.585, 0.58, 11.393], [1.221, 1.483, 8.765], [6.127, 2.892, 8.319], [3.434, 6.524, 5.93], [4.705, 2.629, 13.76], [3.928, 3.719, 7.267], [5.436, 10.142, 5.535], [4.317, 1.161, 7.484], [8.194, 6.815, 6.403], [3.628, 3.622, 5.678], [8.135, 2.38, 6.994], [5.123, 4.86, 12.114], [0.884, 2.815, 6.262], [3.536, 6.479, 7.54], [10.139, 1.511, 9.06], [1.424, 10.497, 6.341], [8.848, 4.271, 8.507], [2.868, 0.084, 5.605], [5.616, 8.594, 6.099], [9.474, 3.431, 10.877], [0.703, 9.109, 6.022], [6.528, 7.126, 11.82], [2.542, 3.126, 12.124], [4.768, 10.12, 9.761], [10.112, 3.799, 6.173], [4.058, 2.62, 9.771], [3.391, 6.335, 9.17], [1.507, 2.741, 7.778], [4.959, 6.271, 9.851], [8.522, 8.984, 12.06], [4.457, 10.016, 11.337], [2.654, 7.697, 9.802], [5.088, 1.012, 16.002], [8.95, 9.094, 16.732], [10.32, 0.735, 20.327], [8.573, 10.119, 20.04], [0.18, 0.956, 17.968], [6.821, 9.797, 21.852], [8.572, 7.395, 19.848], [8.568, 2.145, 19.84], [8.455, 0.147, 13.671], [6.645, 3.364, 16.797], [7.435, 1.832, 13.419], [5.07, 8.649, 21.429], [8.574, 5.977, 16.302], [0.191, 3.786, 17.856], [1.569, 8.651, 21.432], [1.569, 4.872, 20.042], [10.267, 10.381, 14.251], [5.07, 10.12, 20.037], [8.569, 3.396, 21.426], [9.466, 3.734, 15.067], [8.57, 4.87, 20.04], [3.72, 4.782, 14.318], [8.443, 7.366, 17.747], [3.321, 2.104, 21.796], [3.324, 7.355, 21.805], [1.544, 6.277, 16.171], [6.82, 5.984, 20.331], [4.949, 9.049, 16.254], [3.299, 10.183, 16.684], [6.787, 8.611, 17.888], [5.068, 4.872, 20.041], [6.817, 7.356, 21.8], [6.819, 2.104, 21.794], [1.422, 9.108, 16.524], [10.346, 6.586, 18.144], [5.066, 7.396, 19.845], [3.319, 8.743, 18.126], [5.068, 2.145, 19.84], [10.316, 2.103, 21.799], [1.569, 10.12, 20.039], [3.319, 0.735, 20.325], [1.566, 7.398, 19.85], [3.237, 6.209, 18.16], [10.402, 10.446, 16.249], [8.571, 8.648, 21.431], [3.223, 5.121, 16.285], [3.318, 9.797, 21.852], [1.566, 2.148, 19.842], [5.068, 3.396, 21.426], [10.322, 9.795, 21.856], [10.317, 7.353, 21.808], [1.669, 7.53, 17.786], [10.319, 5.986, 20.334], [1.618, 2.409, 17.571], [1.568, 3.398, 21.428], [6.822, 0.733, 20.324], [3.318, 5.986, 20.333], [6.831, 10.094, 16.552], [1.924, 1.098, 15.912], [3.372, 1.009, 18.169], [6.625, 0.827, 18.156], [10.415, 4.944, 16.362], [5.03, 7.564, 17.736], [7.769, 2.912, 15.125], [6.819, 4.544, 21.854], [4.954, 6.199, 16.247], [1.99, 6.701, 12.225], [3.588, 3.491, 17.438], [6.756, 6.175, 18.206], [10.319, 4.544, 21.856], [5.233, 2.237, 17.679], [3.318, 4.544, 21.856], [6.884, 9.824, 14.483], [8.397, 1.009, 15.738], [6.515, 4.477, 14.405], [2.687, 2.91, 14.189], [5.58, 0.923, 13.914], [2.514, 5.008, 11.609], [1.671, 3.732, 15.731], [6.674, 5.308, 16.369]]}, "structure_after_r2SCAN": {"cell_angstrom": [10.5, 10.5, 27.0], "elements": "O Si O O O O Si O O O Si O O Si O O Si Si Si O O Si O O O Si Si O Si O O O Si O O Si Si O O Si O Si O Si O O O O Si Si O O Si O O Si O O Si O O O O O O O Si O O O Si O O O Hf O O O O O Hf O O Hf O O Hf O O O Hf O O O Hf O O O Hf O Hf O O O O O O O O O O O Hf O O Hf Hf Hf O O Hf O O Hf Hf Hf Hf Hf Hf Hf O O O Hf Hf Hf O O O O O O Hf O O O O Mg Mg Mg O Mg", "tags": "01001000101100110111010010110011010010011000100000010010000101110110111111221222111211221221211221211122211212222211212222212122211111112111121211111111", "positions_angstrom": [[7.891, 5.193, 6.283], [9.331, 1.903, 10.321], [6.822, 0.282, 8.012], [1.609, 0.13, 7.963], [1.828, 1.514, 10.25], [0.536, 1.276, 5.841], [8.693, 3.921, 6.947], [8.406, 7.182, 7.984], [3.567, 8.872, 11.909], [0.491, 7.145, 7.876], [8.882, 4.743, 10.035], [7.811, 1.761, 9.833], [2.058, 3.404, 5.333], [9.74, 7.282, 8.922], [9.75, 6.132, 10.075], [7.086, 8.978, 9.905], [4.563, 2.6, 8.221], [2.3, 7.966, 11.364], [5.528, 4.277, 13.387], [7.39, 5.101, 10.507], [5.439, 8.671, 7.716], [10.012, 9.43, 11.022], [3.94, 5.146, 5.194], [1.858, 6.798, 5.603], [2.923, 5.089, 9.81], [4.308, 0.776, 5.892], [6.089, 5.976, 10.918], [0.954, 8.969, 11.492], [6.03, 9.64, 8.866], [7.02, 7.79, 5.81], [6.008, 9.882, 12.093], [3.889, 0.937, 11.837], [7.302, 1.797, 8.278], [9.751, 8.777, 9.584], [4.41, 7.724, 5.448], [0.564, 7.515, 6.28], [7.097, 8.763, 11.506], [9.622, 7.086, 5.652], [4.414, 2.258, 5.144], [3.132, 2.139, 11.01], [9.749, 0.602, 11.299], [1.221, 1.483, 8.765], [6.127, 2.892, 8.319], [3.434, 6.524, 5.93], [5.181, 2.706, 13.389], [3.928, 3.719, 7.267], [5.436, 10.142, 5.535], [4.317, 1.161, 7.484], [8.194, 6.815, 6.403], [3.628, 3.622, 5.678], [8.135, 2.38, 6.994], [5.226, 5.012, 11.912], [0.884, 2.815, 6.262], [3.536, 6.479, 7.54], [10.124, 1.522, 8.979], [1.424, 10.497, 6.341], [8.848, 4.271, 8.507], [2.868, 0.084, 5.605], [5.616, 8.594, 6.099], [9.536, 3.444, 10.838], [0.703, 9.109, 6.022], [6.651, 7.255, 11.801], [2.704, 3.18, 12.152], [4.786, 10.108, 9.785], [10.112, 3.799, 6.173], [4.072, 2.563, 9.761], [3.525, 6.39, 9.171], [1.507, 2.741, 7.778], [5.136, 6.502, 9.731], [8.672, 9.063, 12.001], [4.5, 10.034, 11.368], [2.718, 7.709, 9.792], [5.734, 1.378, 15.752], [9.581, 9.479, 16.474], [10.964, 1.146, 20.05], [9.216, 10.53, 19.764], [0.814, 1.354, 17.68], [7.464, 10.208, 21.575], [9.215, 7.806, 19.572], [9.212, 2.557, 19.564], [9.036, 0.428, 13.489], [7.23, 3.747, 16.483], [7.988, 2.064, 13.146], [5.713, 9.061, 21.153], [9.171, 6.397, 15.995], [0.752, 4.194, 17.657], [2.213, 9.062, 21.156], [2.213, 5.284, 19.766], [10.89, 10.749, 14.0], [5.713, 10.531, 19.761], [9.213, 3.808, 21.15], [9.984, 4.101, 14.836], [9.214, 5.282, 19.764], [4.218, 4.832, 14.175], [9.061, 7.747, 17.471], [3.965, 2.515, 21.52], [3.968, 7.767, 21.528], [2.155, 6.636, 15.911], [7.464, 6.395, 20.055], [5.565, 9.418, 16.004], [3.926, 10.554, 16.438], [7.407, 8.989, 17.644], [5.711, 5.283, 19.765], [7.46, 7.767, 21.523], [7.463, 2.516, 21.518], [2.038, 9.501, 16.284], [10.964, 6.964, 17.864], [5.71, 7.808, 19.568], [3.946, 9.112, 17.853], [5.711, 2.557, 19.564], [10.96, 2.514, 21.523], [2.213, 10.532, 19.763], [3.963, 1.146, 20.049], [2.21, 7.81, 19.574], [3.869, 6.593, 17.891], [11.028, 10.809, 15.983], [9.215, 9.06, 21.154], [3.813, 5.462, 16.05], [3.962, 10.208, 21.576], [2.21, 2.559, 19.566], [5.712, 3.808, 21.15], [10.965, 10.207, 21.579], [10.961, 7.765, 21.532], [2.292, 7.902, 17.512], [10.963, 6.398, 20.058], [2.193, 2.828, 17.354], [2.212, 3.81, 21.152], [7.465, 1.145, 20.048], [3.962, 6.398, 20.057], [7.449, 10.469, 16.333], [2.597, 1.501, 15.603], [4.008, 1.388, 17.9], [7.263, 1.241, 17.893], [10.996, 5.313, 16.122], [5.652, 7.921, 17.451], [8.318, 3.227, 14.825], [7.463, 4.956, 21.578], [5.538, 6.545, 15.94], [2.137, 6.68, 12.243], [4.187, 3.861, 17.212], [7.371, 6.555, 17.906], [10.963, 4.955, 21.58], [5.851, 2.62, 17.417], [3.961, 4.956, 21.58], [7.469, 10.092, 14.285], [8.989, 1.355, 15.474], [6.975, 4.654, 14.011], [3.112, 2.925, 14.154], [6.153, 1.082, 13.681], [2.964, 5.061, 11.718], [2.175, 4.073, 15.574], [7.285, 5.687, 16.047]]}, "run_times": ["melt and quench of 2 cells with the learned potential PET-MAD, 64 runs (152 atoms): 2,771 to 5,399 s each on 4 vCPUs (AMD EPYC, Intel Xeon).", "r²SCAN relaxation, 128 runs (152 atoms): 72 to 537 s each on 16 vCPUs (AMD EPYC, Intel Xeon).", "HSE06 single point, 4 runs (152 atoms): 340 to 747 s each on 16 vCPUs (AMD EPYC, Intel Xeon)."]}